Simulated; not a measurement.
{"formula": "BaPd2In2", "space_group": "C2/m", "property": "plasma frequency and Fermi velocity", "method": {"name": "r²SCAN", "program": "The DFT code and BoltzTraP2 26.3.1", "known_error": "In our tests on 28 metals, its plasma frequencies missed the measured ones by 13% in the median and were mostly too high, most of all in the magnets Fe and FeSn, at 1.7 and 2.6 times the measured."}, "notes": ["BoltzTraP2 interpolated the bands from 1264 irreducible k-points. The sums over the Fermi surface are at 300 K, without spin–orbit coupling. The plasma frequency is Drude's, unscreened. All electrons are taken to have one mean free path λ, which isn't calculated. Correlations that make electrons heavier are left out."], "caution": "The crystal's structure or ground state is in some doubt; see the notes after the results.", "values": {"plasma_frequency_eV": 4.29, "rms_fermi_velocity_1e5_m_per_s": 6.07, "resistivity_times_mean_free_path_1e-16_ohm_m2": 17.3, "lowest_plasma_frequency_eV": 3.22, "highest_plasma_frequency_eV": 4.95, "resistivity_times_mean_free_path_along_best_axis_1e-16_ohm_m2": 13.4, "resistivity_times_mean_free_path_along_worst_axis_1e-16_ohm_m2": 28.4}, "structure": {"cell": {"a": 6.79, "b": 7.183, "c": 5.863, "beta": 117.98}, "sites": [["Ba", "2a", 0, 0, 0], ["Pd", "4h", 0, 0.2033, 0.5], ["In", "4i", 0.3812, 0, 0.6973]], "relaxed_in": "r²SCAN", "starting_structure": "a calculated one from the Alexandria database"}, "ground_state": {"method": "r²SCAN", "program": "dft", "energy_above_hull_meV_per_atom": 25, "magnetic_order": "none"}, "notes_on_the_results": {"notes": ["The plasma frequency is 4.95 eV at 13° from the normal to the bc plane, 4.49 along b and 3.22 at 13° from c, with a root mean square of 4.29. On their own k-mesh, these sums have 0.48 states per eV and atom at the Fermi level.", "The resistivity times λ is 13.4 × 10⁻¹⁶ Ω m² at 14° from a, 15.7 along b and 28.4 at 14° from the normal to the ab plane, with a harmonic mean of 17.3.", "The remaining notes are on the crystal's structure and ground state.", "Another structure of this formula, one from Alexandria in space group P4/nmm, lies 8 meV per atom below the crystal."]}, "run_times": {"this_property": ["r²SCAN single point with band energies (5 atoms, 360 k-points, bands at 196 k-points): 28 s on 4 vCPUs (Intel Xeon).", "r²SCAN single point with band energies, 4 runs (5 atoms, 360 k-points): from 13 s (bands at 462 k-points) to 17 s (bands at 320 k-points) on 16 vCPUs (Intel Xeon), summing to 59 s.", "BoltzTraP2, band interpolation and Boltzmann transport, 3 runs (5 atoms, 4 bands): from 7 s (196 irreducible k-points) to 10 s (1,264 irreducible k-points) on 4 vCPUs (Intel Xeon), summing to 25 s.", "Together these used 19 vCPU-minutes."]}}